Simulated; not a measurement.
{"material": "amorphous Ge₀.₉Sc₀.₁O₁.₄₂N₀.₃₅ on 4H-SiC", "family": "amorphous insulators on GaN and silicon carbide", "design": {"channel": "4H-SiC", "host": "Ge", "guest": "Sc", "share": 0.1, "nitrogen": 0.2}, "what": "band alignment of amorphous Ge₀.₉Sc₀.₁O₁.₄₂N₀.₃₅ on 4H-SiC(0001)", "method": "The line-up is the mean of 10 stacks in r²SCAN, and the insulator's edges are the median of 6 vibrating cells in dielectric-dependent PBE0. All were quenched with the learned potential PET-MAD. The channel's edges are HSE06's, with spin–orbit coupling. The code is our DFT code, but for the channel's lattice and spin–orbit shift and the permittivity, which are VASP's. The interfaces are abrupt, with no interlayer. A stack has a gap if r²SCAN gives it over 0.3 eV at its one k-point. The others are averaged in, and the barriers are unsound if they are the majority. The optical permittivity is from r²SCAN in VASP.", "check_against_measurements": {"summary": "Barriers for holes were compared with 18 photoemission values from three groups, mostly of simple oxides on GaN. A change of insulator within one group's values was 0.63 eV off, against 1.03 eV for predicting no change, but among the metal oxides alone it was hardly better than predicting no change. Barriers for electrons failed the same check (1.6 eV off, no better than no change), and oxynitrides, the interface's own dipole and the other properties are unchecked.", "properties": {"barrier for holes": {"bar": "missed, with an error in a change of 0.63 eV, where 0.5 was allowed and predicting no change gives 1.03", "least_change_taken_as_resolved": "0.65 eV"}}, "failed": {"barrier for electrons": "an error in a change of 1.63 eV, against a bar of 0.50 and 1.60 for predicting no change"}}, "known_limit": "Against 12 measured cases on GaN and SiC, ten of this method's conduction edges were within about 0.8 eV, as often high as low. MgO's was about 3 eV too low, and that of an oxide of Al and Ti 1.5 eV too high. So a change in the barrier for electrons between insulators was no better than predicting none.", "caveats": ["By our own rule, a cell is partly crystallised if its cations' strongest Bragg peak is over half a perfect crystal's. Glassy ones have 0.15 to 0.4 of it, and some lie between.", "The hybrid's gaps of these glasses can miss those of real films by about 2 eV either way. Silica's is 9.9 eV against a measured 8.9 (Afanas'ev and Stesmans, 2000), and MgO's barriers on GaN are 2.3 eV for holes and 0.1 for electrons, against a measured 1.2 and 2.8 (Supardan and colleagues, 2019)."], "percent_of_stacks_with_a_gap": 90.0, "channel_gap_ev": 3.137, "values": {"electron_barrier_ev": -0.193, "hole_barrier_ev": 2.198, "insulator_gap_ev": 5.142, "density_g_cm3": 3.925, "optical_permittivity": 3.097}, "standard_errors_of_sampling": {"electron_barrier_ev": 0.154, "hole_barrier_ev": 0.176, "insulator_gap_ev": 0.115, "density_g_cm3": 0.05, "optical_permittivity": 0.031}, "partly_crystallised_but_counted_with_the_rest": {"stacks": "0 of 10", "cells_of_the_glass": "0 of 6"}, "definitions": "The barrier for holes is the channel's valence edge less the insulator's, and that for electrons is the insulator's conduction edge less the channel's. By our own rule, the glass's valence edge passes over one filled level for every 20 anions, which in oxides usually puts it 0.2 to 0.7 eV under the highest, and with nitrogen can put it further. Its conduction edge passes over up to as many empty levels that are spread over fewer than ten atoms.", "run_times": ["r²SCAN and HSE06 on the channel's crystal in our DFT code (8 atoms): 8 s on 16 vCPUs (Intel Xeon).", "melt, quench and vibrations of the glass with PET-MAD, 6 runs (111 atoms): 2,089 to 2,262 s each on 4 vCPUs (AMD EPYC).", "r²SCAN relaxation of the glass in our DFT code, 6 runs (111 atoms): 370 to 761 s each on 16 vCPUs (AMD EPYC, Intel Xeon).", "levels of the glass in our DFT code, once with HSE06 and twice with dielectric-dependent PBE0, 6 runs (111 atoms): 310 to 1,553 s each on 16 vCPUs (AMD EPYC, Intel Xeon).", "melt and quench of the insulator on the channel with PET-MAD, 10 runs (290 atoms): 1,181 to 2,045 s each on 16 vCPUs (AMD EPYC).", "r²SCAN relaxation of the stack in our DFT code, 10 runs (386 atoms): 203 to 824 s each on 16 vCPUs (AMD EPYC, Intel Xeon)."]}